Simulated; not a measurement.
{"formula": "Ca2Ge", "space_group": "Pnma", "property": "point defect", "of": {"defect": "interstitial Ge"}, "method": {"name": "DD-RSH-CAM supercell at one k-point, with the atoms held where r²SCAN left them after a search in PBEsol, and corrected for its size", "program": "VASP 6.6.1, with our DFT code for the band gap and the permittivities, our DFT code for the step to the valence-band top, and pydefect 0.10.1 for the correction", "known_error": "This sort of defect wasn't checked systematically, but donors' levels deeper than 0.1 eV were 0.4 eV from measured ones on average, and anion vacancies' 0.2 eV. Any check of this hybrid's levels against measurement, here or in the notes, used r²SCAN's step from the supercell's highest filled level to the valence-band top. None was repeated with the hybrid's own step, which is used here. That step is calculated in our DFT code, and is taken to be the same in VASP."}, "notes": ["Charges from +4 to −2 were calculated, in a supercell of 48 atoms whose images lie 11.8 Å apart. There, at one mean-value k-point, away from Γ, VASP relaxed 31 defect structures with PBEsol, and then, with r²SCAN, the best at each charge that the defect held. A relaxation stops, often at its first step in the second functional, once it is predicted to gain under 4 meV more in the first or 8 meV in the second, and that gain is counted. One that runs out of steps may have up to 50 meV left. The size correction (after Kumagai and Oba) uses a static permittivity of 23 to 27 by axis.", "Each charge's spin was chosen at a k-point that splits degenerate levels, and in PBEsol unless another came close there, so a higher one may be the true one. Only its likeliest places were calculated, so a lower one may have been missed. Only the nearest neighbours are listed, so longer bonds may be left out."], "caution": "Some of these results are doubtful; see the notes after them.", "values": {"host_band_gap_eV": 0.69, "stable_charges": [1, 0, -1, -2], "transition_levels": [{"charges": "+1/0", "above_valence_band_eV": 0.26, "below_conduction_band_eV": 0.42}, {"charges": "0/-1", "above_valence_band_eV": 0.36, "below_conduction_band_eV": 0.33}, {"charges": "-1/-2", "above_valence_band_eV": 0.56, "below_conduction_band_eV": 0.13}]}, "structure": {"cell": {"a": 7.654, "b": 4.832, "c": 9.015}, "sites": [["Ca", "4c", 0.0188, 0.25, 0.1768], ["Ca", "4c", 0.1531, 0.25, 0.5757], ["Ge", "4c", 0.2536, 0.25, 0.8966]], "relaxed_in": "r²SCAN", "starting_structure": "a calculated one from the Materials Project"}, "ground_state": {"method": "r²SCAN", "program": "our DFT code", "energy_above_hull_meV_per_atom": 0, "magnetic_order": "none"}, "notes_on_the_results": {"notes": ["VASP then ran DD-RSH-CAM on five of the defect's structures and on the perfect cell, with the atoms held. Those are the states that were stable in r²SCAN or might become so, and the hybrid hasn't tested any other charge. The valence-band top is the perfect cell's highest level, moved by DD-RSH-CAM's own step from its k-point to the true top, and the gap of 0.7 eV is DD-RSH-CAM's by our DFT code. The step from the perfect cell's highest filled level to the valence-band top is 0.17 eV, by two DD-RSH-CAM runs in our DFT code on r²SCAN's structures: the perfect supercell at its one k-point, and the crystal's own cell on a k-mesh. Having only one k-point shifts that level, usually downwards through the exact exchange, and counting the step from it cancels that error. DD-RSH-CAM's share of exact exchange falls from 100% at short range to 8% at long range, which is the inverse of the crystal's electronic permittivity, and is half way between at 0.4 Å.", "As the Fermi level rises through the gap, the defect's charge goes from +1 to 0, then −1, then −2. (+1/0) lies 0.26 eV above the valence-band top and 0.42 eV below the conduction-band bottom. (0/−1) lies 0.36 eV above the valence-band top and 0.33 eV below the conduction-band bottom. (−1/−2) lies 0.56 eV above the valence-band top and 0.13 eV below the conduction-band bottom.", "Counting from the valence-band top, the study from r²SCAN's energies, in HSE06's gap of 0.7 eV, has (+1/0) at 0.15 eV; (0/−1) at 0.36 eV; (−1/−2) at 0.53 eV. That puts (+1/0) 0.59 eV, (0/−1) 0.38 eV and (−1/−2) 0.21 eV below HSE06's conduction-band bottom.", "At a charge of +1, with one unpaired electron and 37% of the atoms' spin on one Ge, it has 2 Ge at 2.42 to 2.71 Å and 4 Ca at 2.77 to 2.90 Å. At a charge of 0, with two unpaired electrons and 47% of the atoms' spin on two Ge, it has 1 Ge at 2.36 Å and 1 Ca at 2.82 Å, and one Ge atom has moved 1.0 Å away from it. At a charge of −1, with one unpaired electron and 50% of the atoms' spin on two Ge, it has 1 Ge at 2.40 Å and 1 Ca at 2.75 Å, and one Ge atom has moved 1.3 Å away from it. At a charge of −2, it has 1 Ge at 2.46 Å and 6 Ca at 2.75 to 3.00 Å, and one Ge atom has moved 1.3 Å away from it.", "That near the conduction-band bottom, and at so high a charge, (−1/−2) may not lie in the gap at all, given the error of the correction for the cell's size.", "The charges 0 and −1 are stable by 0.10 eV at most, which is within this method's error, so they may not all be stable.", "Another form of this crystal is 1 meV per atom lower, so this one may be unstable to a distortion that this supercell can't hold.", "The remaining notes are on the crystal's structure and ground state.", "At its size, the gap in r²SCAN is typically 20 to 40% too narrow, by our tests, and can be under half the real one."]}, "run_times": {"this_property": ["Our DFT code, r²SCAN DFPT permittivity and Born charges with their ground state (12 atoms, 120 k-points, further k-points of its own for the field's response): 92 s on 16 vCPUs (Intel Xeon).", "Our DFT code, RPA@r²SCAN dielectric matrix at one q-point with its ground state (12 atoms, 2 k-points, 1,391 empty bands, 150 eV screening cutoff): 53 s on 16 vCPUs (Intel Xeon).", "Our DFT code, DD-RSH-CAM single point (12 atoms, 54 k-points): 85 s on 16 vCPUs (Intel Xeon).", "Our DFT code, DD-RSH-CAM's screened stand-in single point with band energies (12 atoms, 54 k-points, bands at 3 k-points): 3.0 min on 16 vCPUs (AMD EPYC).", "Our DFT code, r²SCAN single point (12 atoms, 45 k-points): 9 s on 4 vCPUs (AMD EPYC).", "Our DFT code, HSE06 single point with band energies (12 atoms, 54 k-points, bands at 3 k-points): 2.9 min on 16 vCPUs (AMD EPYC).", "Our DFT code, r²SCAN single point with band energies (12 atoms, 72 k-points, bands at 4 k-points): 10 s on 4 vCPUs (AMD EPYC).", "Our DFT code, r²SCAN DFPT Γ-point phonons, permittivity and Born charges with their ground state (12 atoms, 120 k-points, further k-points of its own for the field's response): 1.8 min on 16 vCPUs (AMD EPYC).", "pydefect, finite-size charge corrections, 34 runs: 1 to 2 s each on 4 vCPUs (AMD EPYC), summing to 66 s.", "Our DFT code, DD-RSH-CAM single point of the perfect supercell for the step to the valence-band top (48 atoms, 1 k-point): 17 s on 16 vCPUs (Intel Xeon).", "Our DFT code, DD-RSH-CAM single point with band edges for the step to the valence-band top (12 atoms, 60 k-points): 16 s on 16 vCPUs (Intel Xeon).", "Its runs, timed or not, include those on the perfect crystal, and the semilocal search for the defect's structures."]}}